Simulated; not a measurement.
{"formula": "Ca2InRuO6", "space_group": "C2/m", "property": "magnetic ground state among collinear orders", "method": {"name": "r²SCAN", "program": "dft", "known_error": "On insulators without a U in our tests, it told rightly whether a magnet has a net moment or is an antiferromagnet in 124 of 135, missed measured ordered moments by 0.4 μB on average, and gave an order to 9 of 22 that really have none. Its competing phases and elements may have used any of our builds. Put on one zero, their energies agreed within 0.13 meV per atom in nine of ten, but about one magnetic run in fifty ended in another state."}, "notes": ["The moments are spins alone, and a site's is that within a sphere whose radius is about 0.4 of its atom's shortest bond. That holds only a third to three quarters of a 4d or 5d ion's spin.", "A label such as O1 counts that element's sites, in the structure's order."], "caution": "Some of these results are doubtful; see the notes after them.", "structure": {"cell": {"a": 9.55, "b": 5.582, "c": 5.591, "beta": 124.46}, "sites": [["Ca", "4i", 0.2475, 0, 0.725], ["In", "2a", 0, 0, 0], ["Ru", "2d", 0, 0.5, 0.5], ["O", "4i", 0.2659, 0, 0.1557], ["O", "8j", 0.0629, 0.2578, 0.3263]], "relaxed_in": "r²SCAN", "starting_structure": "a calculated one, made by putting other elements into a structure from the Materials Project or the Crystallography Open Database and relaxing it with the learned potential PET-OMat"}, "values": {"magnetic_order": "antiferromagnetic", "kind_of_order_is_decided_in_this_method": true, "net_moment_μB_per_formula_unit": 0.0, "site_moments_μB": {"Ru": [1.59, -1.59], "O1": [0.12, -0.12], "O2": [0.1, -0.1]}, "list_of_orders": [{"order": "the ground state's order (spins opposed in half of the Ru–Ru pairs at 5.53 Å, all at 5.59 Å and half at 5.62 Å)", "energy_meV_per_magnetic_atom": -19.1}, {"order": "spins opposed in half of the Ru–Ru pairs at 5.53 Å, half at 5.59 Å and half at 5.62 Å", "energy_meV_per_magnetic_atom": -16.1}, {"order": "spins opposed in none of the Ru–Ru pairs at 5.53 Å, half at 5.59 Å and all at 5.62 Å", "energy_meV_per_magnetic_atom": -11.6}, {"order": "spins opposed in all of the Ru–Ru pairs at 5.53 Å, none at 5.59 Å and all at 5.62 Å", "energy_meV_per_magnetic_atom": -6.6}, {"order": "parallel spins", "energy_meV_per_magnetic_atom": 0}]}, "ground_state": {"method": "r²SCAN", "program": "dft", "energy_above_hull_meV_per_atom": 28}, "notes_on_the_results": {"notes": ["By their coarse meshes of k-points, the list's energies can be several meV off.", "Spins are opposed in half of the Ru–Ru pairs at 5.53 Å and in all at 5.59 Å. The spins form alternating (1 1 −1) layers, 3.9 Å apart.", "This is the lowest state found from seven collinear starts. The list's distances and energies, per Ru, are from rougher runs with fewer k-points, on the structure relaxed from parallel spins. With the two compared states relaxed and with the full k-points, this state lies 19.3 meV per Ru below parallel spins. The list leaves out further states, from −2.5 up.", "Without a U, the gap in r²SCAN of a compound with moments on an open d shell can be several times too narrow.", "The ground state leaves out spin–orbit coupling, which is strong on Ru, and can change or remove the moments, and with them the order and any gap."]}}